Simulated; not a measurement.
{"formula": "Zr6NiGa2", "space_group": "P-62m", "property": "plasma frequency and Fermi velocity", "method": {"name": "r²SCAN", "program": "The DFT code and BoltzTraP2 26.3.1", "known_error": "In our tests on 28 metals, its plasma frequencies missed the measured ones by 13% in the median and were mostly too high, most of all in the magnets Fe and FeSn, at 1.7 and 2.6 times the measured."}, "notes": ["BoltzTraP2 interpolated the bands from 266 irreducible k-points. The sums over the Fermi surface are at 300 K, without spin–orbit coupling. The plasma frequency is Drude's, unscreened. All electrons are taken to have one mean free path λ, which isn't calculated. Correlations that make electrons heavier are left out.", "These are the figures of the magnetic order that is given, and can change much with that order."], "caution": "The crystal's structure or ground state is in some doubt; see the notes after the results.", "structure": {"cell": {"a": 7.804, "c": 3.401}, "sites": [["Zr", "3f", 0.4053, 0, 0], ["Zr", "3g", 0.7474, 0, 0.5], ["Ni", "1a", 0, 0, 0], ["Ga", "2d", "1/3", "2/3", 0.5]], "relaxed_in": "r²SCAN", "starting_structure": "a calculated one from the Materials Project"}, "values": {"plasma_frequency_eV": 3.86, "rms_fermi_velocity_1e5_m_per_s": 3.23, "resistivity_times_mean_free_path_1e-16_ohm_m2": 11.9, "lowest_plasma_frequency_eV": 2.32, "highest_plasma_frequency_eV": 5.82, "resistivity_times_mean_free_path_along_best_axis_1e-16_ohm_m2": 5.87, "resistivity_times_mean_free_path_along_worst_axis_1e-16_ohm_m2": 24.6, "spin_polarisation_of_current_percent": 9}, "ground_state": {"method": "r²SCAN", "program": "dft", "energy_above_hull_meV_per_atom": 11, "magnetic_order": "ferromagnetic", "kind_of_order_is_decided_in_this_method": false}, "notes_on_the_results": {"notes": ["The plasma frequency is 2.32 eV in the ab plane and 5.82 along c, with a root mean square of 3.86.", "The resistivity times λ is 24.6 × 10⁻¹⁶ Ω m² in the ab plane and 5.87 along c, with a harmonic mean of 11.9.", "The mean plasma frequency is 2.85 eV for the majority spin and 2.60 eV for the minority spin, which add in squares. In these sums the two spins have 0.43 and 0.65 states per eV and atom, with root-mean-square velocities of 3.78 and 2.81 × 10⁵ m/s. With one relaxation time, the current's spin polarisation is 9%, in favour of the majority spin.", "The remaining notes are on the crystal's structure and ground state.", "The magnetic order is undecided, since the lowest states are too close to rank with confidence. DFT often gives a metal weak moments that the real one lacks, so this one's may not be real."]}, "run_times": {"this_property": ["r²SCAN single point with band energies, 5 runs (9 atoms, 735 k-points, spin-polarised): from 41 s (bands at 120 k-points) to 87 s (bands at 56 k-points) on 16 vCPUs (AMD EPYC), summing to 4.8 min.", "BoltzTraP2, band interpolation and Boltzmann transport, 3 runs (9 atoms, 19 bands): from 4 s (56 irreducible k-points) to 9 s (266 irreducible k-points) on 4 vCPUs (AMD EPYC), summing to 19 s.", "Together these used 78 vCPU-minutes."]}}